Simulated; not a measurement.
{"formula": "Th4Sb3N4", "space_group": "Amm2", "property": "orbital make-up of the electronic states", "method": {"name": "r²SCAN, with Löwdin's projections of the states", "program": "our DFT code", "known_error": "In our tests on 61 crystals, our DFT code and VASP agreed within 0.05 eV on a centre and 1 point on a share nine times in ten, but another choice of orbitals often changes a share by 10 to 60% of itself, and typically moves a centre by 0.1 eV, or by 0.3 for an early metal's d and 0.7 for a metal's p."}, "notes": ["Our DFT code projects the states on free atoms' orbitals, made orthogonal by Löwdin's method, and our own script averages over energy, so counts and shares are approximate.", "A shell's centre is the mean energy of the middle 80% of its filled states, over all its element's atoms, and its marks are the means around their 10% and 90% points. Its count includes its share of the bonds, so a formally empty shell has one too.", "What a shell has below the lowest energy that is counted, as in the 2s bands of N, O and F, is left out, so its count can be short.", "Energies are from the Fermi level, and states are counted down to −12 eV, or −17 for Sb 5s. A shell may have gaps between its marks, so its centre is a mean and needn't be a level. Weight in a distant band can pull a mark far out, and the centre too.", "Densities of states are of both spins, and are converged to about 5%, except beside narrow peaks and in dips. Those at the Fermi level are averaged over about 0.1 eV, so beside a steep edge they take in its tail.", "The rest of the states lies in shells that aren't named, such as most elements' outer s, or in no orbital, as between the atoms. Most metals' empty p shells aren't projected on, so their neighbours' counts and shares take in part of that weight.", "The d shell of Th is wide enough to take in part of the neighbours' states, so its weight in the filled states and at the Fermi level can be too high.", "The f shell of Th is empty in the free atom, so its count is mixed in from other states, and its weight in the filled states and at the Fermi level depends much on the projection.", "These states are calculated without spin–orbit coupling, which would split Sb 5p, Th 5f and Th 6d."], "structure": {"cell": {"a": 8.456, "b": 4.126, "c": 14.606}, "sites": [["Th", "2a", 0, 0, 0], ["Th", "2b", 0.5, 0, 0.013], ["Th", "4c", 0.2414, 0, 0.6574], ["Sb", "2a", 0, 0, 0.2942], ["Sb", "4c", 0.3173, 0, 0.3524], ["N", "2a", 0, 0, 0.5741], ["N", "2b", 0.5, 0, 0.5956], ["N", "4c", 0.2457, 0, 0.0798]], "relaxed_in": "r²SCAN", "starting_structure": "a calculated one from the Alexandria database"}, "values": {"filled_shells": {"Th 6d": {"electrons_per_atom": 1.9, "centre_eV": -3.09, "lower_mark_eV": -7.0, "upper_mark_eV": -1.5}, "Th 5f": {"electrons_per_atom": 0.6, "centre_eV": -2.05, "lower_mark_eV": -3.9, "upper_mark_eV": -0.8}, "Sb 5s": {"electrons_per_atom": 1.7, "centre_eV": -8.98, "lower_mark_eV": -10.7, "upper_mark_eV": -4.9}, "Sb 5p": {"electrons_per_atom": 3.5, "centre_eV": -2.19, "lower_mark_eV": -5.5, "upper_mark_eV": -0.6}, "N 2p": {"electrons_per_atom": 3.8, "centre_eV": -2.66, "lower_mark_eV": -3.8, "upper_mark_eV": -1.4}}, "states_at_the_fermi_level_per_eV_per_atom": 0.13, "mean_states_per_eV_per_atom_in_ranges_from_the_fermi_level": {"−1.5 to 0 eV": 0.49, "−0.3 to 0 eV": 0.15, "0 to 0.3 eV": 0.13, "0 to 1.5 eV": 0.14}, "shares_at_the_fermi_level_percent": {"Sb 5p": 69, "Th 6d": 12, "Th 5f": 9, "N 2p": 5, "Sb 5s": 2, "the rest": 4}, "states_at_the_fermi_level_per_eV_per_atom_of_its_element": {"Th 6d": 0.042, "Th 5f": 0.033, "Sb 5s": 0.012, "Sb 5p": 0.34, "N 2p": 0.017}}, "ground_state": {"method": "r²SCAN", "program": "our DFT code", "energy_above_hull_meV_per_atom": 0, "magnetic_order": "none"}, "notes_on_the_results": {"notes": ["Within 1.5 eV of the Fermi level the density of states, per eV and atom and averaged over about 0.1 eV, is highest (0.94) at −1.35 eV. Within 1.5 eV of the Fermi level it is lowest (0.12) at +1.05 eV."]}, "run_times": {"this_property": ["Our DFT code, r²SCAN single point with density of states (11 atoms, 405 k-points, 2,312-point k-mesh for the density of states): 2.0 min on 16 vCPUs (Intel Xeon)."]}}